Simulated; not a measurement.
{"formula": "Y3Mg2AgAu3", "space_group": "Amm2", "property": "relaxed structure and formation energy", "method": {"name": "r²SCAN", "program": "our DFT code", "known_error": "On alloys and other crystals with few anions or none in our tests, it missed measured formation enthalpies by 0.05 eV per atom and volumes by 1.5% on average. Its competing phases and elements may have used one too. Put on one zero, their energies agreed within 0.13 meV per atom in nine of ten, but about one magnetic run in fifty ended in another state."}, "notes": ["A learned potential took the relaxation's first steps, and DFT finished it. No distortion of lower symmetry was looked for, except any that an order of spins or orbitals brings, so the crystal may be unstable against one.", "The values with spin–orbit coupling rest on a further run, with no atom moved. All the others leave it out. In our tests on six compounds, our DFT code and VASP differed by 0.01 eV per atom on average in the coupling's effect on the formation energy.", "The hull is built from a list of measured and predicted phases of these elements, in the same method. Most of those were relaxed by a learned potential and then loosely by DFT, which in a few left the potential's cell as it was.", "In our tests the cohesive energies of 22 transition metals missed by 0.4 eV per atom on average, and a compound carries its elements' errors in proportion.", "The states at the Fermi level are averaged over about 0.1 eV.", "A label such as Y1 counts that element's sites, in the structure's order.", "The formation energy is relative to hcp Y (ferromagnetic in r²SCAN, unlike the real metal; the moments lower that metal by about 40 meV per Y atom), hcp Mg, fcc Ag and fcc Au.", "Our list of phases has no other structure of this formula, so none was compared."], "structure": {"cell": {"a": 3.999, "b": 13.062, "c": 7.646}, "sites": [["Y", "2a", 0, 0, 0], ["Y", "4d", 0, 0.1943, 0.3654], ["Mg", "4e", 0.5, 0.1236, 0.7015], ["Ag", "2b", 0.5, 0, 0.3197], ["Au", "2a", 0, 0, 0.5924], ["Au", "4e", 0.5, 0.1728, 0.0651]], "relaxed_in": "r²SCAN", "before_relaxation": {"source": "a guess, made by putting other elements into another crystal's structure, and relaxing or resizing it with learned potentials", "space_group": "Amm2", "cell": {"a": 3.939, "b": 13.181, "c": 7.724}, "sites": [["Y", "2a", 0, 0, 0], ["Y", "4d", 0, 0.1955, 0.3642], ["Mg", "4e", 0.5, 0.1236, 0.7014], ["Ag", "2b", 0.5, 0, 0.3164], ["Au", "2a", 0, 0, 0.5869], ["Au", "4e", 0.5, 0.1726, 0.0665]]}}, "values": {"formation_energy_eV_per_atom": -0.72, "energy_above_hull_meV_per_atom": 0, "cohesive_energy_eV_per_atom": 3.93, "band_gap_eV": 0.0, "states_at_fermi_level_per_eV_per_atom": 0.72, "unenhanced_sommerfeld_coefficient_mJ_per_K2_per_mol_of_atoms": 1.7, "density_g_per_cm3": 8.43, "volume_Å3_per_atom": 22.19, "magnetic_order": "none", "formation_energy_with_spin_orbit_eV_per_atom": -0.749, "band_gap_with_spin_orbit_eV": 0.0, "states_at_fermi_level_with_spin_orbit_per_eV_per_atom": 0.72, "dimensions_of_bonding": 3, "is_polar": true, "nearest_neighbours_Å": {"Mg–Au": 2.7, "Ag–Au": 2.89, "Y–Au": 3.06}, "neighbours": {"Y1": "5 Au (4 at 3.06 and 1 at 3.12 Å), 2 Ag at 3.16 Å and 4 Mg at 3.44 Å", "Y2": "5 Au (4 at 3.06 and 1 at 3.07 Å), 2 Ag at 3.25 Å and 4 Mg (2 at 3.35 and 2 at 3.38 Å)", "Mg": "4 Au (2 at 2.70, 1 at 2.85 and 1 at 2.86 Å), 1 Mg at 3.23 Å, 1 Ag at 3.34 Å and 6 Y (2 at 3.35, 2 at 3.38 and 2 at 3.44 Å)", "Ag": "4 Au (2 at 2.89 and 2 at 2.98 Å), 6 Y (2 at 3.16 and 4 at 3.25 Å) and 2 Mg at 3.34 Å", "Au1": "4 Mg at 2.70 Å, 2 Ag at 2.89 Å and 3 Y (2 at 3.07 and 1 at 3.12 Å)", "Au2": "2 Mg at 2.85 and 2.86 Å, 1 Ag at 2.98 Å and 6 Y at 3.06 Å"}, "shortest_distances_of_other_pairs_Å": {"Y–Y": 3.77, "Ag–Ag": 4.0, "Au–Au": 4.0}, "lowest_mixture_of_other_formulas": [{"formula": "YAu", "space_group": "Cmcm", "share_of_atoms": 0.444, "formation_energy_eV_per_atom": -0.957, "structure_is_from": "the Materials Project"}, {"formula": "YMgAu", "space_group": "P-62m", "share_of_atoms": 0.333, "formation_energy_eV_per_atom": -0.738, "structure_is_from": "the Materials Project"}, {"formula": "MgAg", "space_group": "Pm-3m", "share_of_atoms": 0.222, "formation_energy_eV_per_atom": -0.211, "structure_is_from": "the Materials Project"}], "energy_above_that_mixture_meV_per_atom": -2}, "notes_on_the_results": {"notes": ["The relaxed crystal is itself among the listed phases, one built by analogy with a form of Ce₃Mg₂Au₃In.", "No lower state came from starting with parallel or opposed spins."]}, "run_times": {"relaxation_and_ground_state": ["The learned potential PET-MAD, first guess at the structure, which DFT may not use (9 atoms): 15 s on 4 vCPUs (Intel Xeon).", "Our DFT code, r²SCAN single point, 9 runs (9 atoms): from 15 s (168 k-points, light settings) to 42 s (168 k-points, spin-polarised, light settings) on 4 vCPUs (AMD EPYC), summing to 4.5 min.", "Our DFT code, r²SCAN single point, 5 runs (spin-polarised, light settings): from 17 s (9 atoms, 168 k-points) to 26 s (18 atoms, 96 k-points) on 16 vCPUs (AMD EPYC), summing to 1.8 min.", "Our DFT code, r²SCAN relaxation (9 atoms, 180 k-points, 5 steps): 19 s on 16 vCPUs (AMD EPYC).", "Our DFT code, r²SCAN single point with band energies (9 atoms, 224 k-points, bands at 205 k-points): 19 s on 16 vCPUs (AMD EPYC).", "Our DFT code, r²SCAN single point with density of states (9 atoms, 96 k-points, 768-point k-mesh for the density of states): 14 s on 16 vCPUs (AMD EPYC).", "Our DFT code, r²SCAN+SOC single point with density of states (9 atoms, 96 k-points, 768-point k-mesh for the density of states): 43 s on 16 vCPUs (AMD EPYC).", "Together these used 73 vCPU-minutes."]}}